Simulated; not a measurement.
{"formula": "Ba3N2", "space_group": "P-3m1", "property": "relaxed structure and formation energy", "method": {"name": "r²SCAN+rVV10", "program": "dft", "known_error": "On layered crystals in our tests, it missed measured formation enthalpies by 0.08 eV per atom and volumes by 1.9% on average. Its competing phases and elements may have used any of our builds. Put on one zero, their energies agreed within 0.13 meV per atom in nine of ten, but about one magnetic run in fifty ended in another state."}, "notes": ["A learned potential took the relaxation's first steps, and DFT finished it. No distortion of lower symmetry was looked for, except any that an order of spins or orbitals brings, so the crystal may be unstable against one.", "The hull is built from a list of measured and predicted phases of these elements, in the same method. Most of those were relaxed by a learned potential and then loosely by DFT, which in a few left the potential's cell as it was.", "The states at the Fermi level are averaged over about 0.1 eV.", "A label such as Ba1 counts that element's sites, in the structure's order.", "The formation energy is relative to bcc Ba and N₂ molecules."], "caution": "Some of these results are doubtful; see the notes after them.", "structure": {"cell": {"a": 3.957, "c": 10.665}, "sites": [["Ba", "1a", 0, 0, 0], ["Ba", "2d", "1/3", "2/3", 0.2902], ["N", "2d", "1/3", "2/3", 0.8264]], "relaxed_in": "r²SCAN+rVV10", "before_relaxation": {"source": "a calculated one from the Alexandria database", "space_group": "P-3m1", "cell": {"a": 4.046, "c": 10.973}, "sites": [["Ba", "1a", 0, 0, 0], ["Ba", "2d", "1/3", "2/3", 0.2848], ["N", "2d", "1/3", "2/3", 0.8295]]}}, "values": {"formation_energy_eV_per_atom": -0.597, "energy_above_hull_meV_per_atom": 84, "cohesive_energy_eV_per_atom": 3.85, "band_gap_eV": 0.0, "states_at_fermi_level_per_eV_per_atom": 0.53, "unenhanced_sommerfeld_coefficient_mJ_per_K2_per_mol_of_atoms": 1.25, "density_g_per_cm3": 5.05, "volume_Å3_per_atom": 28.93, "magnetic_order": "ferromagnetic", "kind_of_order_is_decided_in_this_method": false, "net_moment_μB_per_formula_unit": 0.1, "dimensions_of_bonding": 2, "is_polar": false, "nearest_neighbours_Å": {"Ba–N": 2.6}, "neighbours": {"Ba1": "6 N at 2.94 Å [BaN₆ octahedron, angles 85 to 95°]", "Ba2": "3 N at 2.60 Å [BaN₃, with angles of 99°]", "N": "6 Ba (3 at 2.60 and 3 at 2.94 Å)"}, "shortest_distances_of_other_pairs_Å": {"Ba–Ba": 3.85}, "lowest_mixture_of_other_formulas": [{"formula": "Ba12N7", "space_group": "P2/m", "share_of_atoms": 0.894, "formation_energy_eV_per_atom": -0.672, "structure_is_from": "our own calculations"}, {"formula": "BaN2", "space_group": "C2/c", "share_of_atoms": 0.106, "formation_energy_eV_per_atom": -0.758, "structure_is_from": "the Materials Project"}], "energy_above_that_mixture_meV_per_atom": 84}, "measured": ["Measured on Ba3N2 (phase not stated): density 4.78 g/cm³ (298 K).", "Measured on Ba3N2 (phase not stated): density 4.783 g/cm³ (298 K).", "Measured on Ba3N2 (phase not stated): formation enthalpy -86.9 kcal/mol, or -0.754 eV/atom (298 K).", "Measured on Ba3N2 (phase not stated): formation enthalpy -364 kJ/mol (298 K)."], "notes_on_the_results": {"notes": ["Through its 6 N, Ba1 shares edges with 12 Ba, and corners with 6 Ba (Ba–N–Ba 170°). Through its 3 N, Ba2 shares edges with 3 Ba, and corners with 9 Ba (Ba–N–Ba 99 to 170°).", "The strongest bonds, judged by their lengths, form layers, and the shortest contact between those is Ba–Ba at 5.02 Å.", "Another structure of this formula, one built by analogy with a form of Ca₃N₂, in space group C2/m, lies 6 meV per atom above the crystal.", "The magnetic order is undecided, since the lowest states are too close to rank with confidence. DFT often gives a metal weak moments that the real one lacks, so this one's may not be real."]}, "run_times": {"relaxation_and_ground_state": ["The learned potential PET-MAD, first guess at the structure, which DFT may not use (5 atoms): 10 s on 4 vCPUs (Intel Xeon).", "r²SCAN+rVV10 single point, 8 runs: from 5 s (5 atoms, 243 k-points, light settings) to 16 s (5 atoms, 243 k-points, spin-polarised, light settings) on 4 vCPUs, summing to 90 s.", "r²SCAN+rVV10 single point, 2 runs (10 atoms, 144 k-points, spin-polarised, light settings): 11 to 12 s each on 16 vCPUs.", "r²SCAN+rVV10 relaxation, 3 runs (5 atoms): from 11 s (845 k-points, 6 steps) to 48 s (845 k-points, spin-polarised, 7 steps) on 16 vCPUs, summing to 72 s.", "r²SCAN+rVV10 single point with band energies (5 atoms, 845 k-points, bands at 192 k-points, spin-polarised): 12 s on 16 vCPUs (AMD EPYC).", "Together these used 35 vCPU-minutes."]}}